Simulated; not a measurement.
{"formula": "Sr2Pt4InGe3", "space_group": "P-4m2", "property": "orbital make-up of the electronic states", "method": {"name": "r²SCAN, with Löwdin's projections of the states", "program": "our DFT code", "known_error": "In our tests on 61 crystals, our DFT code and VASP agreed within 0.05 eV on a centre and 1 point on a share nine times in ten, but another choice of orbitals often changes a share by 10 to 60% of itself, and typically moves a centre by 0.1 eV, or by 0.3 for an early metal's d and 0.7 for a metal's p."}, "notes": ["Our DFT code projects the states on free atoms' orbitals, made orthogonal by Löwdin's method, and our own script averages over energy, so counts and shares are approximate.", "A shell's centre is the mean energy of the middle 80% of its filled states, over all its element's atoms, and its marks are the means around their 10% and 90% points. Its count includes its share of the bonds, so a formally empty shell has one too.", "Energies are from the Fermi level, and states are counted down to −12 eV, or −17 for In 5s, In 5p, Ge 4s and Ge 4p. A shell may have gaps between its marks, so its centre is a mean and needn't be a level. Weight in a distant band can pull a mark far out, and the centre too.", "Densities of states are of both spins, and are converged to about 5%, except beside narrow peaks and in dips. Those at the Fermi level are averaged over about 0.1 eV, so beside a steep edge they take in its tail.", "The rest of the states lies in shells that aren't named, such as most elements' outer s, or in no orbital, as between the atoms. Most metals' empty p shells aren't projected on, so their neighbours' counts and shares take in part of that weight.", "The empty d shell of Sr is projected on for the shares, and not for the counts.", "The d shell of Sr is wide enough to take in part of the neighbours' states, so its weight at the Fermi level can be too high.", "These states are calculated without spin–orbit coupling, which would split In 5p and Pt 5d."], "structure": {"cell": {"a": 4.437, "c": 10.396}, "sites": [["Sr", "2g", 0, 0.5, 0.2442], ["Pt", "1a", 0, 0, 0], ["Pt", "1b", 0.5, 0.5, 0], ["Pt", "2g", 0, 0.5, 0.6417], ["In", "1c", 0.5, 0.5, 0.5], ["Ge", "1d", 0, 0, 0.5], ["Ge", "2g", 0, 0.5, 0.8797]], "relaxed_in": "r²SCAN", "starting_structure": "a calculated one from the Alexandria database"}, "values": {"filled_shells": {"Pt 5d": {"electrons_per_atom": 9.1, "centre_eV": -3.55, "lower_mark_eV": -5.3, "upper_mark_eV": -1.9}, "In 5s": {"electrons_per_atom": 1.3, "centre_eV": -5.91, "lower_mark_eV": -8.9, "upper_mark_eV": -1.3}, "In 5p": {"electrons_per_atom": 2.1, "centre_eV": -3.5, "lower_mark_eV": -8.6, "upper_mark_eV": -0.3}, "Ge 4s": {"electrons_per_atom": 1.5, "centre_eV": -8.99, "lower_mark_eV": -10.5, "upper_mark_eV": -2.5}, "Ge 4p": {"electrons_per_atom": 3.0, "centre_eV": -3.67, "lower_mark_eV": -6.1, "upper_mark_eV": -0.5}}, "states_at_the_fermi_level_per_eV_per_atom": 0.51, "mean_states_per_eV_per_atom_in_ranges_from_the_fermi_level": {"−1.5 to 0 eV": 0.45, "−0.3 to 0 eV": 0.55, "0 to 0.3 eV": 0.42, "0 to 1.5 eV": 0.39}, "shares_at_the_fermi_level_percent": {"Ge 4p": 31, "Pt 5d": 28, "Sr 4d": 18, "In 5p": 10, "Ge 4s": 3, "In 5s": 1, "the rest": 9}, "states_at_the_fermi_level_per_eV_per_atom_of_its_element": {"Sr 4d": 0.47, "Pt 5d": 0.36, "In 5s": 0.047, "In 5p": 0.5, "Ge 4s": 0.056, "Ge 4p": 0.52}}, "ground_state": {"method": "r²SCAN", "program": "our DFT code", "energy_above_hull_meV_per_atom": 28, "magnetic_order": "none"}, "notes_on_the_results": {"notes": ["Within 1.5 eV of the Fermi level the density of states, per eV and atom and averaged over about 0.1 eV, is highest (0.60) at −0.50 eV. Within 1.5 eV of the Fermi level it is lowest (0.31) at the upper end of that range."]}, "run_times": {"this_property": ["Our DFT code, r²SCAN single point with density of states, 2 runs (10 atoms, 256 k-points, 1,575-point k-mesh for the density of states): 31 to 32 s each on 16 vCPUs (AMD EPYC).", "Of these, the runs added for the analysis of the shells (methods run: r²SCAN) used 8.3 vCPU-minutes.", "Of these, the runs added for the analysis of the Fermi level (methods run: r²SCAN) used 8.5 vCPU-minutes.", "A calculation may also rest on runs that weren't added for it."]}}